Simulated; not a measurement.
{"formula": "Ag2W2O7", "space_group": "P-1", "property": "band gap under pressure", "method": {"name": "r²SCAN, from cells of slightly less and more volume with the shape and atoms relaxed, at 0 K", "program": "dft", "known_error": "In our tests of r²SCAN on nine mostly stiff crystals without moments, the gap's dE/d ln V was on average 1.0 eV from the measured one and its dE/dP 7 meV per GPa, though a soft crystal's error per GPa can be many times that."}, "notes": ["The slopes leave out spin–orbit coupling, which can change them.", "The remaining notes are on the crystal's structure and ground state.", "r²SCAN puts Cu's and Ag's filled d levels too high, so such a compound's gap is typically 0.8 to 1.5 eV too narrow, and can close."], "caution": "Some of these results are doubtful; see the notes after them.", "values": {"gap_slope_with_pressure_meV_per_GPa": null, "gap_slope_with_log_volume_eV": null, "least_direct_gap_slope_with_log_volume_eV": 1.34, "hydrostatic_bulk_modulus_GPa": 55.6}, "structure": {"cell": {"a": 6.014, "b": 7.084, "c": 7.605, "alpha": 72.55, "beta": 85.53, "gamma": 76.52}, "sites": [["Ag", "2i", 0.2212, 0.2132, 0.2452], ["Ag", "2i", 0.2237, 0.835, 0.539], ["W", "2i", 0.2321, 0.2465, 0.7239], ["W", "2i", 0.2254, 0.7906, 0.046], ["O", "2i", 0.0733, 0.7865, 0.2954], ["O", "2i", 0.1075, 0.1426, 1.0018], ["O", "2i", 0.1654, 0.5052, 0.6983], ["O", "2i", 0.2771, 0.5361, 0.0686], ["O", "2i", 0.2987, 0.9016, 0.8046], ["O", "2i", 0.3424, 0.2271, 0.5051], ["O", "2i", 0.482, 0.816, 0.1536]], "relaxed_in": "r²SCAN", "starting_structure": "a measured one from the Crystallography Open Database"}, "ground_state": {"method": "r²SCAN", "program": "dft", "energy_above_hull_meV_per_atom": 0, "band_gap_eV": 1.81, "band_gap_with_spin_orbit_eV": 1.78, "magnetic_order": "none"}, "notes_on_the_results": {"notes": ["With 2% less and more volume (steps of 0.02 in ln V), and the shape and atoms relaxed, the pressure changes by +1.26 and −0.97 GPa, which is a bulk modulus of 55.6 GPa. Each 1% of volume changes a by 0.12%, b by 0.52% and c by 0.17%, and the angles too.", "The r²SCAN gap changes by −32 meV when squeezed and by +41 meV when stretched. Those make no single slope. The squeezed side alone gives a dE/d ln V of 1.61 eV and the stretched side 2.03, and neither counts as a result.", "The least direct gap changes by −23 meV when squeezed and by +30 meV when stretched, so its dE/d ln V is 1.34 eV and its dE/dP is −24.0 meV per GPa.", "The remaining notes are on the crystal's structure and ground state.", "The crystal's relaxation moved far from the starting structure."]}, "run_times": {"this_property": ["r²SCAN relaxation in a fixed cell, 11 runs (22 atoms, 140 k-points): from 32 s (4 steps) to 72 s (7 steps) on 16 vCPUs (AMD EPYC), summing to 9.1 min.", "r²SCAN single point with band energies, 3 runs (22 atoms, 36 k-points): from 10 s (bands at 38 k-points) to 13 s (bands at 64 k-points) on 16 vCPUs (AMD EPYC), summing to 36 s.", "Together these used 2.6 vCPU-hours."]}}